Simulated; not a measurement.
{"formula": "Sc4SbS3", "space_group": "P6_3/mmc", "property": "surface energy and work function", "of": {"face": "(1 0 -1 1)", "terminations": ["Sb (out of ScSb), with Sc at 0.83 Å, Sc at 1.32 Å, S at 1.73 Å, ScS at 2.60 Å, Sb (out of ScSb) at 3.24 Å, S at 3.51 Å, Sc (out of ScSb) at 3.85 Å and Sc at 4.07 Å beneath it as cut", "Sb (out of ScSb), with Sc (out of ScSb) at 0.62 Å, Sc at 0.83 Å, Sc at 1.32 Å, S at 1.73 Å, S at 1.89 Å, ScS at 2.60 Å, ScSb at 3.20 Å, S at 3.51 Å, Sc (out of ScSb) at 3.85 Å and Sc at 4.07 Å beneath it as cut"]}, "method": {"name": "r²SCAN on a slab", "program": "dft", "known_error": "In our r²SCAN tests, work functions were 0.2 eV too low on average and up to 0.7 (37 faces of 16 crystals), and five elements' mean surface energies within 21% of measurement; compounds' are untested."}, "notes": ["The surface stress is rough: in our test on one face of a metal, it went from 0.8 to 1.9 N/m with the mesh and the thickness.", "The cut isn't flat, but goes round some atoms.", "The cut breaks 13.6 Sc–S (2.61 to 2.64 Å), 7.3 Sc–Sc (3.62 Å) and 4.2 Sc–Sb (2.89 Å) bonds per nm², for the two new faces together.", "The slab's two sides differ, so its energy and stress are their means, and any pair of numbers is in the order of the terminations.", "The slab is bare and stoichiometric. A learned potential (PET-OMat) chose its cut and starting positions, from which r²SCAN relaxed it, with its middle held. A reconstruction may have been missed, and no other thickness was tried.", "The values leave out spin–orbit coupling."], "values": {"mean_surface_energy_J_per_m2": 0.96, "work_function_eV": [3.65, 3.36], "mean_tensile_surface_stress_averaged_over_directions_N_per_m": 1.7, "outer_atoms_move_out_from_slab_middle_A": [{"Sb": 0.3}, {"Sb": 0.37}]}, "structure": {"cell": {"a": 3.768, "c": 25.195}, "sites": [["Sc", "4e", 0, 0, 0.1745], ["Sc", "4f", "1/3", "2/3", 0.0597], ["Sb", "2c", "1/3", "2/3", 0.25], ["S", "2a", 0, 0, 0], ["S", "4f", "1/3", "2/3", 0.6173]], "relaxed_in": "r²SCAN", "starting_structure": "a calculated one from the Alexandria database", "slab": {"atoms": 64, "thickness_A": 12.9, "surface_cell": {"a": 3.77, "b": 25.48, "gamma": 85.8}}}, "ground_state": {"method": "r²SCAN", "program": "dft", "energy_above_hull_meV_per_atom": 38, "magnetic_order": "none"}, "notes_on_the_results": {"notes": ["Another cut of this face gives 0.95 J/m², as the mean of its two sides."]}, "run_times": {"this_property": ["The learned potential PET-OMat, first guess at the structure, which DFT may not use (16 atoms): 10 s on 4 vCPUs (AMD EPYC).", "The learned potential PET-OMat, screening and relaxations of candidate slabs, 4 runs: from 44 s (at most 112 atoms, 1 face) to 2.3 min (at most 112 atoms, 13 faces) on 16 vCPUs, summing to 5.9 min.", "r²SCAN relaxation in a fixed cell, 2 runs (64 atoms, 20 k-points, cell with vacuum): 91 s (5 steps) and 4.8 min (7 steps) on 16 vCPUs (AMD EPYC).", "r²SCAN single point, 2 runs (64 atoms, 45 k-points, cell with vacuum): 5 to 9 s each on one H100 GPU.", "r²SCAN single point, 2 runs (16 atoms, 945 k-points): 2.4 to 3.3 min each on 4 vCPUs.", "r²SCAN relaxation in a fixed cell, 2 runs (64 atoms, 20 k-points, cell with vacuum): 97 s (6 steps) and 4.7 min (7 steps) on 16 vCPUs (AMD EPYC).", "r²SCAN single point, 3 runs: from 50 s (16 atoms, 900 k-points) to 4.1 min (64 atoms, 45 k-points, cell with vacuum) on 16 vCPUs (AMD EPYC), summing to 7.1 min.", "Together these used 7.2 vCPU-hours and 15 s of an H100.", "These runs were for 4 cuts of its faces together."]}}